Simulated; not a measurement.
{"formula": "Rb3Ho2SbTe6", "space_group": "C2/m", "property": "refractive index and optical absorption", "method": {"name": "r²SCAN+rVV10 by independent particles, moved to HSE06's gap, without excitons, local fields, phonons or spin–orbit coupling", "program": "our DFT code", "known_error": "We have no test with 4f electrons held in the core, and in our tests on 54 other crystals with direct gaps over 1.2 eV, it missed the refractive index measured below the gap by 3% on average."}, "notes": ["If p, d or f levels of Sb and Te form a band edge, spin–orbit coupling mixes them, which can shrink the spread between polarisations. The 4f electrons of Ho are held in the core, so every transition from or to them is missing, and the real crystal can absorb light below these onsets.", "Spin–orbit coupling, which is left out, may lower the onsets.", "The onsets share the error of HSE06's gap. In our tests on six semiconductors with 4f electrons in the core, HSE06's gap was narrower than the measured one, mostly an edge of absorption, by 0.35 eV on average and by up to 0.6.", "Coordinates of k are in the reciprocal axes of the conventional cell.", "The remaining notes are on the crystal's structure and ground state.", "Ho is calculated as trivalent, with its 4f electrons held in the core, so their moment and levels are left out. Its PAW file is pslibrary's, regenerated with an added f projector that was set by agreement with VASP.", "The ground state leaves out spin–orbit coupling, which may narrow its gap.", "The gap in r²SCAN+rVV10 is usually too narrow, but the 4f levels that are left out, above all Pr's and Tb's, can really lie inside a wide gap, and make the real one narrower still."], "values": {"refractive_index_at_long_wavelengths": 2.75, "electronic_permittivity": 7.59, "refractive_index_at_589_nm": 3.26, "refractive_index_at_589_nm_by_polarisation": {"perpendicular to the ab plane": 2.88, "along b": 3.43, "along a": 3.43}, "birefringence_at_long_wavelengths": 0.265, "birefringence_at_589_nm": 0.551, "abbe_number": null, "onset_of_direct_absorption_at_1_per_μm_eV": 2.6, "onset_above_band_gap_eV": 0.14, "onset_of_direct_absorption_at_10_per_μm_eV": 2.6, "direct_absorption_at_589_nm_per_μm": 0, "efficiency_of_an_ideal_solar_cell_0.5_μm_thick_by_direct_absorption_percent": 10.0}, "structure": {"cell": {"a": 7.762, "b": 13.445, "c": 8.798, "beta": 107.1}, "sites": [["Rb", "2a", 0, 0, 0], ["Rb", "4g", 0, 0.3336, 0], ["Ho", "4h", 0, 0.1667, 0.5], ["Sb", "2d", 0, 0.5, 0.5], ["Te", "4i", 0.2328, 0, 0.6994], ["Te", "8j", 0.2333, 0.3332, 0.6995]], "relaxed_in": "r²SCAN+rVV10", "starting_structure": "a calculated one from the Alexandria database"}, "ground_state": {"method": "r²SCAN+rVV10", "program": "our DFT code", "energy_above_hull_meV_per_atom": 2, "magnetic_order_without_4f_moments": "none"}, "notes_on_the_results": {"notes": ["Every transition is moved up by 0.34 eV, which makes the least direct gap 2.60 eV, as in HSE06. The band gap in HSE06 is 2.46 eV, and without phonons nothing is absorbed between the two.", "The transition across r²SCAN+rVV10's least direct gap, at a point near k = (0, 0.44, 0), is allowed: its Kane energy 2|p|²/m is 2.37 eV, as a mean over polarisations.", "Some polarisation reaches 1 per μm at 2.60 eV, and at 2.79 eV all of them do, a spread of 0.19 eV. The first polarisation lies along b and the last perpendicular to the ab plane, 90° apart.", "Up to 10 eV, the mean ε₂, smoothed by 0.1 eV, has peaks of 11 at 2.9 eV, 16 at 3.6 eV, 6.6 at 5.6 eV and 6.6 at 6.7 eV.", "The mean index rises by 1.0581 from 656 to 486 nm, for an Abbe number of 2.1, which doesn't count, since the crystal absorbs at or near those wavelengths.", "Sunlight (AM1.5G) offers 6.7 mA/cm² above the band gap of 2.46 eV, of which a film 500 nm thick on a mirror, with no reflection at its front, absorbs 5.0 by direct transitions. With only the radiative loss of a perfect absorber with that gap, a film's efficiency would be 10.0%."]}, "run_times": {"this_property": ["Our DFT code, HSE06 single point with band energies (12 atoms, 3×3×3 k-mesh, bands at 10 k-points): 4.9 min on 16 vCPUs (Intel Xeon).", "Our DFT code, r²SCAN+rVV10 single point with independent-particle optics (12 atoms, 45 k-points, 165 bands, k·p interpolation between the k-points): 2.3 min on 4 vCPUs (Intel Xeon).", "Our DFT code, r²SCAN+rVV10 single point with independent-particle optics (12 atoms, 45 k-points, 1 k-point for the optics, 36 empty bands): 57 s on 4 vCPUs (Intel Xeon).", "Together these used 92 vCPU-minutes."]}}